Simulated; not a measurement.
{"material": "amorphous Hf₅₈La₃₄Sr₈ oxide", "family": "amorphous high-κ oxides", "design": {"base": "Hf", "second": "Sr", "second_percent": 8, "third": "La", "third_percent": 34, "fourth": null, "fourth_percent": 0, "nitrogen": 0}, "nominal_atomic_percent": {"Hf": 21.09, "La": 12.36, "O": 63.64, "Sr": 2.91}, "method": "One cell of this glass, which learned potentials quenched from the melt and DFT then relaxed. One cell's values scatter about the glass's. Springs kept the hot anions from pairing. So fast a quench leaves more disorder than a real glass has, and the composition may really crystallise or unmix. VASP then calculated the cells in r²SCAN+rVV10 at one k-point, without spin. A cell counts as relaxed if no force is over 0.15 eV/Å. A learned potential proposes how the ions follow a strain or a field, and directions in which it slides are pinned. That can leave one cell's modulus a fifth too high. The moduli are Voigt's averages, an upper bound. Neighbours are counted within 1.32 times the cation's usual distance to its three nearest anions, and their means are over the cations. The mean bond length averages each kind of bond's median. The formation energy is from the elements' crystals and molecules, whose runs had their own cutoff and k-meshes, with no correction. The electrons' responses are plain r²SCAN's. The spectrum is of independent electrons on a finer mesh, with the empty bands raised by HSE06's shift. Tauc's line is fitted where α is 30,000 to 200,000 per cm, and no gap is given where it ends well below the cells' lowest transitions. The index is at 633 nm, from ε∞ in a finite field, with that spectrum's dispersion.", "check_against_measurements": {"summary": "Against measurements on dense films and bulk glasses of oxides and oxynitrides, this method's mean error, and its root-mean-square error in a change, were: density 1% low and 5% (45 cases); Young's modulus 18% low and 21% (29 cases); index 1% high and 3% (34 cases); dielectric constant κ 3% low and 37% (76 cases); Tauc gap 13% low and 23% (31 cases, and 1 with no value). Over amorphous materials of all sorts, they were 1% high and 2% for 50 bond lengths, and 1% high and 13% for 53 coordination numbers. No formation energy or thermal conductivity was compared.", "properties": {"density": {"bar": "met", "least_change_taken_as_resolved": "12%"}, "Young's modulus": {"bar": "missed, with an error in a change of 21% (23% among films), against a bar of 11% and 64% for predicting no change", "least_change_taken_as_resolved": "26%"}, "refractive index": {"bar": "missed, with an error in a change of 4.1% among films, against a bar of 3.5% and 19% for predicting no change", "least_change_taken_as_resolved": "7%"}, "dielectric constant κ": {"bar": "missed, with an error in a change of 37% (45% among films), against a bar of 15% and 90% for predicting no change", "least_change_taken_as_resolved": "57%"}, "Tauc gap": {"bar": "missed, with an error in a change of 23%, against a bar of 9% and 39% for predicting no change", "least_change_taken_as_resolved": "26%"}, "mean bond length": {"bar": "missed, with an error in a change of 2.7% among films, against a bar of 2% and 22% for predicting no change", "least_change_taken_as_resolved": "4%"}, "mean coordination number": {"bar": "missed, with an error in a change of 13% (15% among films), against a bar of 10% and 69% for predicting no change", "least_change_taken_as_resolved": "17%"}}}, "known_limit": "In the comparison with measurements, five of nine films with much La or Zr had a calculated κ of 1.6 to 1.8 times the measured one, though two of LaLuO₃ had a third too little. So a rise in κ that comes from adding either may not be real.", "atoms_in_the_cell": {"Hf": 21, "La": 14, "O": 65, "Sr": 2}, "density_g_per_cm3": 7.961, "youngs_modulus_gpa": 106.655, "mean_coordination": 6.595, "mean_bond_length_angstrom": 2.276, "formation_energy_ev_per_atom": -3.741, "bulk_modulus_gpa": 105.876, "shear_modulus_gpa": 40.033, "failures": [], "structure_from_the_learned_potential": {"cubic_cell_side_angstrom": 11.327, "positions_angstrom": {"Hf": [[5.806, 2.192, 2.017], [8.204, 4.322, 3.158], [0.237, 8.16, 0.005], [6.494, 10.381, 1.625], [8.586, 1.043, 3.383], [9.429, 9.282, 2.627], [6.282, 6.53, 6.85], [3.066, 6.369, 9.419], [2.59, 6.649, 5.421], [8.794, 6.566, 1.094], [8.966, 10.063, 10.988], [2.991, 6.764, 1.758], [8.316, 0.839, 8.408], [1.859, 1.595, 8.938], [8.472, 4.193, 6.249], [4.034, 3.926, 7.669], [4.74, 4.494, 4.227], [0.237, 1.067, 2.136], [10.12, 6.914, 5.511], [8.941, 2.029, 0.059], [0.743, 4.22, 7.267]], "La": [[0.392, 4.379, 3.507], [11.276, 4.467, 11.009], [6.669, 4.189, 9.918], [8.001, 9.465, 6.196], [3.057, 3.358, 0.753], [4.074, 9.793, 7.03], [5.218, 0.853, 9.911], [0.356, 9.634, 8.172], [1.253, 9.426, 3.965], [10.615, 1.021, 5.934], [5.842, 7.66, 3.592], [9.13, 6.746, 8.791], [5.863, 7.98, 10.448], [2.74, 1.669, 4.818]], "O": [[9.447, 0.452, 10.095], [7.599, 5.069, 7.88], [9.944, 8.805, 9.83], [3.978, 8.149, 9.001], [8.15, 7.017, 6.015], [5.006, 5.646, 8.306], [3.928, 6.545, 11.264], [7.483, 9.461, 3.353], [6.632, 11.3, 7.824], [8.407, 0.216, 5.175], [2.976, 7.711, 3.688], [9.069, 3.783, 10.522], [0.373, 3.137, 5.658], [5.837, 8.44, 5.963], [10.425, 7.922, 7.188], [3.139, 4.273, 9.636], [10.573, 9.898, 0.895], [4.141, 2.679, 3.004], [4.595, 6.179, 5.553], [9.454, 10.759, 7.529], [1.752, 11.113, 2.483], [10.367, 7.601, 1.981], [2.388, 2.736, 7.335], [4.509, 3.194, 5.793], [5.096, 0.403, 1.001], [6.721, 4.9, 5.409], [2.475, 1.513, 10.878], [5.33, 2.728, 8.462], [2.671, 4.758, 4.408], [8.127, 8.615, 0.997], [0.637, 6.398, 4.903], [1.769, 8.319, 1.335], [10.319, 11.039, 3.281], [8.442, 0.026, 1.396], [1.238, 6.689, 10.07], [8.131, 2.787, 4.603], [5.171, 8.866, 1.588], [1.505, 2.529, 2.544], [2.313, 5.563, 7.326], [3.321, 0.193, 8.608], [7.423, 6.257, 10.896], [4.571, 5.887, 2.661], [10.244, 5.162, 7.109], [1.16, 11.257, 5.345], [10.21, 6.479, 10.936], [9.673, 4.791, 1.791], [1.203, 9.514, 10.237], [5.299, 2.97, 0.21], [0.45, 3.341, 8.997], [7.963, 2.56, 1.797], [10.039, 8.661, 4.502], [8.669, 2.394, 7.235], [6.526, 0.664, 3.15], [7.055, 7.806, 8.372], [0.433, 0.618, 8.106], [4.211, 0.106, 5.465], [6.822, 10.243, 10.812], [6.249, 3.941, 2.951], [7.362, 1.823, 10.025], [1.687, 5.278, 1.493], [10.322, 2.188, 3.331], [9.509, 5.046, 4.618], [2.232, 8.506, 6.249], [10.896, 2.042, 0.498], [7.649, 6.271, 2.751]], "Sr": [[2.836, 10.407, 0.486], [6.216, 1.427, 5.78]]}}, "structure_relaxed_by_dft": {"cubic_cell_side_angstrom": 11.295, "positions_angstrom": {"Hf": [[5.784, 2.179, 2.008], [8.204, 4.292, 3.14], [0.257, 8.157, 0.016], [6.47, 10.345, 1.622], [8.558, 1.038, 3.388], [9.394, 9.285, 2.636], [6.27, 6.499, 6.831], [3.062, 6.374, 9.365], [2.579, 6.623, 5.401], [8.77, 6.562, 1.1], [8.967, 10.048, 10.969], [3.025, 6.779, 1.745], [8.26, 0.817, 8.384], [1.826, 1.573, 8.938], [8.466, 4.156, 6.235], [4.004, 3.908, 7.619], [4.725, 4.458, 4.225], [0.221, 1.061, 2.102], [10.075, 6.887, 5.487], [8.886, 2.037, 0.044], [0.746, 4.181, 7.255]], "La": [[0.397, 4.374, 3.493], [11.248, 4.439, 11.011], [6.634, 4.193, 9.862], [7.987, 9.404, 6.227], [3.058, 3.391, 0.746], [4.053, 9.794, 6.982], [5.172, 0.862, 9.891], [0.41, 9.569, 8.135], [1.235, 9.356, 3.961], [10.577, 0.974, 5.933], [5.815, 7.639, 3.605], [9.139, 6.697, 8.801], [5.866, 7.975, 10.388], [2.713, 1.604, 4.724]], "O": [[9.403, 0.462, 10.063], [7.607, 5.065, 7.859], [9.962, 8.775, 9.839], [3.994, 8.136, 8.925], [8.076, 6.972, 5.881], [4.999, 5.617, 8.29], [3.925, 6.562, 11.207], [7.444, 9.421, 3.333], [6.583, 11.24, 7.792], [8.37, 0.197, 5.169], [3.046, 7.707, 3.694], [9.028, 3.797, 10.488], [0.35, 3.105, 5.65], [5.788, 8.409, 5.962], [10.299, 7.947, 7.151], [3.108, 4.278, 9.609], [10.578, 9.925, 0.914], [4.109, 2.681, 2.969], [4.588, 6.141, 5.537], [9.426, 10.723, 7.533], [1.773, 11.134, 2.561], [10.343, 7.615, 1.968], [2.362, 2.722, 7.339], [4.445, 3.141, 5.758], [5.075, 0.403, 0.999], [6.674, 4.804, 5.458], [2.481, 1.508, 10.863], [5.305, 2.719, 8.413], [2.634, 4.742, 4.423], [8.107, 8.599, 0.99], [0.632, 6.486, 4.799], [1.772, 8.323, 1.378], [10.301, 11.026, 3.3], [8.425, 0.008, 1.412], [1.223, 6.743, 9.974], [8.142, 2.764, 4.604], [5.127, 8.839, 1.58], [1.482, 2.556, 2.461], [2.301, 5.547, 7.296], [3.306, 0.205, 8.562], [7.423, 6.263, 10.851], [4.556, 5.819, 2.644], [10.244, 5.182, 7.068], [1.167, 11.136, 5.405], [10.207, 6.454, 10.937], [9.67, 4.779, 1.78], [1.242, 9.522, 10.238], [5.296, 2.982, 0.211], [0.431, 3.319, 8.989], [7.934, 2.549, 1.792], [9.996, 8.647, 4.49], [8.66, 2.372, 7.232], [6.507, 0.659, 3.142], [7.086, 7.787, 8.323], [0.415, 0.585, 8.105], [4.221, 0.103, 5.376], [6.81, 10.225, 10.777], [6.25, 3.875, 3.017], [7.32, 1.821, 9.988], [1.695, 5.316, 1.474], [10.295, 2.197, 3.289], [9.489, 5.023, 4.599], [2.21, 8.456, 6.266], [10.841, 2.029, 0.467], [7.606, 6.221, 2.734]], "Sr": [[2.86, 10.387, 0.559], [6.194, 1.432, 5.76]]}}, "run_times": ["melt and quench on the learned potential PET-MAD-S 1.6 (with VASP's single points, to correct its pressure), 6 runs (96 to 102 atoms): 5,899 to 9,606 s each on 4 vCPUs (AMD EPYC).", "r²SCAN+rVV10 relaxation in VASP, 6 runs (96 to 102 atoms): 541 to 3,178 s each on 16 vCPUs (AMD EPYC, Intel Xeon).", "r²SCAN response to a field in VASP, 4 runs (96 to 99 atoms): 2,019 to 4,123 s each on 16 vCPUs (AMD EPYC, Intel Xeon).", "r²SCAN+rVV10 force constants in VASP, 4 runs (96 to 99 atoms): 944 to 1,715 s each on 16 vCPUs (AMD EPYC).", "r²SCAN+rVV10 elastic constants in VASP, 6 runs (96 to 102 atoms): 1,347 to 3,643 s each on 16 vCPUs (AMD EPYC, Intel Xeon).", "HSE06 levels in VASP, 4 runs (96 to 99 atoms): 320 to 546 s each on 16 vCPUs (AMD EPYC, Intel Xeon).", "r²SCAN optical spectrum in VASP, 4 runs (96 to 99 atoms): 879 to 1,398 s each on 16 vCPUs (AMD EPYC)."]}